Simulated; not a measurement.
{"formula": "MoNi2Rh", "space_group": "Pmm2", "property": "plasma frequency and Fermi velocity", "method": {"name": "r²SCAN", "program": "The DFT code and BoltzTraP2 26.3.1", "known_error": "In our tests on 28 metals, its plasma frequencies missed the measured ones by 13% in the median and were mostly too high, most of all in the magnets Fe and FeSn, at 1.7 and 2.6 times the measured."}, "notes": ["BoltzTraP2 interpolated the bands from 330 irreducible k-points. The sums over the Fermi surface are at 300 K, without spin–orbit coupling. The plasma frequency is Drude's, unscreened. All electrons are taken to have one mean free path λ, which isn't calculated. Correlations that make electrons heavier are left out."], "caution": "The crystal's structure or ground state is in some doubt; see the notes after the results.", "values": {"plasma_frequency_eV": 3.22, "rms_fermi_velocity_1e5_m_per_s": 2.7, "resistivity_times_mean_free_path_1e-16_ohm_m2": 13.9, "lowest_plasma_frequency_eV": 2.94, "highest_plasma_frequency_eV": 3.58, "resistivity_times_mean_free_path_along_best_axis_1e-16_ohm_m2": 11.6, "resistivity_times_mean_free_path_along_worst_axis_1e-16_ohm_m2": 17.0}, "structure": {"cell": {"a": 4.197, "b": 5.249, "c": 4.542}, "sites": [["Mo", "1a", 0, 0, 0], ["Mo", "1d", 0.5, 0.5, 0.3117], ["Ni", "1b", 0, 0.5, 0.9973], ["Ni", "1c", 0.5, 0, 0.3227], ["Ni", "2g", 0, 0.2472, 0.4806], ["Rh", "2h", 0.5, 0.2511, 0.8162]], "relaxed_in": "r²SCAN", "starting_structure": "a calculated one, made by putting other elements into a structure from the Materials Project or the Crystallography Open Database and relaxing it with the learned potential PET-OMat"}, "ground_state": {"method": "r²SCAN", "program": "dft", "energy_above_hull_meV_per_atom": 32, "magnetic_order": "none"}, "notes_on_the_results": {"notes": ["The plasma frequency is 3.58 eV along a, 3.12 along b and 2.94 along c, with a root mean square of 3.22. On their own k-mesh, these sums have 0.68 states per eV and atom at the Fermi level.", "The resistivity times λ is 11.6 × 10⁻¹⁶ Ω m² along a, 14.1 along b and 17.0 along c, with a harmonic mean of 13.9.", "The remaining notes are on the crystal's structure and ground state.", "The crystal lies 32 meV per atom above another structure of this formula, one built by analogy with a form of MoNi₂Ir, in space group Pnma."]}, "run_times": {"this_property": ["r²SCAN single point with band energies (8 atoms, 448 k-points, bands at 140 k-points): 35 s on 4 vCPUs (AMD EPYC).", "r²SCAN single point with band energies, 2 runs (8 atoms, 448 k-points): 11 s (bands at 320 k-points) and 15 s (bands at 330 k-points) on 16 vCPUs (AMD EPYC).", "BoltzTraP2, band interpolation and Boltzmann transport, 2 runs (8 atoms, 7 bands): 3 s (140 irreducible k-points) and 3 s (330 irreducible k-points) on 4 vCPUs (AMD EPYC).", "Together these used 9.7 vCPU-minutes."]}}